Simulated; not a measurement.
{"series": "Permittivity and gap: perovskite SrMO₃, as a (001) film at −3% biaxial strain", "what_changes": "M", "about": "These values are gathered from the members' own records, and the series may have further members that aren't given here. A pair of members is compared in the methods that have both. The methods disagree on it if two put it in opposite orders, each by more than any stated margin, and it's otherwise too close to tell if one is within that margin. Signs are counted likewise. A percentage is null where the mean size is within the margin. Agreement between methods doesn't show that they're right.", "quantities": [{"quantity": "1000 over the static permittivity normal to the film", "methods_and_checks": [{"for": ["Hf", "Sn", "Zr"], "about": "DFT in VASP at 0 K, in small ordered cells, from structures that the learned potential PET-MAD proposed. Each functional has its own relaxations. A ferroelectric cell's permittivity is that of one frozen domain. So a dopant or strain that makes it more polar can lower it here, and yet raise it at room temperature, by bringing the Curie point nearer. No such permittivity has a check against measurements. Of the checks against measurements that bear on such cells, r²SCAN+rVV10 passed 2 and missed 1, as the members' records say."}, {"for": ["Ti"], "about": "DFT in VASP at 0 K, in small ordered cells, from structures that the learned potential PET-MAD proposed. Each functional has its own relaxations. A ferroelectric cell's permittivity is that of one frozen domain. So a dopant or strain that makes it more polar can lower it here, and yet raise it at room temperature, by bringing the Curie point nearer. No such permittivity has a check against measurements. Of the checks against measurements that bear on such cells, r²SCAN+rVV10 passed 2 and missed 3, as the members' records say. Undoped SrTiO₃ is slightly ferroelectric here in r²SCAN+rVV10 and PBEsol, but not in the LDA, so a change that undoes this can raise its permittivity. The real crystal isn't polar even when cold, because of its ions' quantum motion, which is left out here."}], "members": [{"member": "Hf", "note": "Its own record lists a doubt.", "r²SCAN+rVV10": 36.0, "PBEsol": 32.6, "LDA": 34.9}, {"member": "Sn", "note": "Its own record lists a doubt.", "r²SCAN+rVV10": 60.9, "PBEsol": 56.0, "LDA": 60.2}, {"member": "Ti", "note": "By formal charges, its ions' shifts give a polarisation in µC/cm² of 20.6 in r²SCAN+rVV10, 21 in PBEsol and 17 in the LDA. Its own record lists a doubt.", "r²SCAN+rVV10": 27.1, "PBEsol": 27.2, "LDA": 20.9}, {"member": "Zr", "r²SCAN+rVV10": 18.3, "PBEsol": 17.3, "LDA": 20.2}], "agreement": {"margin": 0.6, "all methods": {"on_each_member's_sign": {"agree": 4, "disagree": 0}, "on_each_pair's_order": {"agree": 6, "disagree": 0}}, "PBEsol against r²SCAN+rVV10": {"on_each_member's_sign": {"agree": 4, "disagree": 0}, "on_each_pair's_order": {"agree": 6, "disagree": 0}, "mean_difference": -2.3, "mean_absolute_difference_as_percent_of_the_mean_size": 6.6, "mean_absolute_difference_in_changes_between_members_as_percent_of_their_mean_size": 12.7}, "LDA against r²SCAN+rVV10": {"on_each_member's_sign": {"agree": 4, "disagree": 0}, "on_each_pair's_order": {"agree": 6, "disagree": 0}, "mean_difference": -1.53, "mean_absolute_difference_as_percent_of_the_mean_size": 7.0, "mean_absolute_difference_in_changes_between_members_as_percent_of_their_mean_size": 18.1}}}, {"quantity": "1000 over the mean static permittivity", "methods_and_checks": [{"for": ["Hf", "Sn", "Zr"], "about": "DFT in VASP at 0 K, in small ordered cells, from structures that the learned potential PET-MAD proposed. Each functional has its own relaxations. A ferroelectric cell's permittivity is that of one frozen domain. So a dopant or strain that makes it more polar can lower it here, and yet raise it at room temperature, by bringing the Curie point nearer. No such permittivity has a check against measurements. Of the checks against measurements that bear on such cells, r²SCAN+rVV10 passed 2 and missed 1, as the members' records say."}, {"for": ["Ti"], "about": "DFT in VASP at 0 K, in small ordered cells, from structures that the learned potential PET-MAD proposed. Each functional has its own relaxations. A ferroelectric cell's permittivity is that of one frozen domain. So a dopant or strain that makes it more polar can lower it here, and yet raise it at room temperature, by bringing the Curie point nearer. No such permittivity has a check against measurements. Of the checks against measurements that bear on such cells, r²SCAN+rVV10 passed 2 and missed 3, as the members' records say. Undoped SrTiO₃ is slightly ferroelectric here in r²SCAN+rVV10 and PBEsol, but not in the LDA, so a change that undoes this can raise its permittivity. The real crystal isn't polar even when cold, because of its ions' quantum motion, which is left out here."}], "members": [{"member": "Hf", "note": "Its own record lists a doubt.", "r²SCAN+rVV10": 40.4, "PBEsol": 36.2, "LDA": 38.0}, {"member": "Sn", "note": "Its own record lists a doubt.", "r²SCAN+rVV10": 65.1, "PBEsol": 57.7, "LDA": 61.4}, {"member": "Ti", "note": "By formal charges, its ions' shifts give a polarisation in µC/cm² of 20.6 in r²SCAN+rVV10, 21 in PBEsol and 17 in the LDA. Its own record lists a doubt.", "r²SCAN+rVV10": 16.8, "PBEsol": 15.1, "LDA": 16.4}, {"member": "Zr", "r²SCAN+rVV10": 27.0, "PBEsol": 26.2, "LDA": 29.5}], "agreement": {"margin": 0.6, "all methods": {"on_each_member's_sign": {"agree": 4, "disagree": 0}, "on_each_pair's_order": {"agree": 6, "disagree": 0}}, "PBEsol against r²SCAN+rVV10": {"on_each_member's_sign": {"agree": 4, "disagree": 0}, "on_each_pair's_order": {"agree": 6, "disagree": 0}, "mean_difference": -3.52, "mean_absolute_difference_as_percent_of_the_mean_size": 9.4, "mean_absolute_difference_in_changes_between_members_as_percent_of_their_mean_size": 14.1}, "LDA against r²SCAN+rVV10": {"on_each_member's_sign": {"agree": 4, "disagree": 0}, "on_each_pair's_order": {"agree": 6, "disagree": 0}, "mean_difference": -1.0, "mean_absolute_difference_as_percent_of_the_mean_size": 6.0, "mean_absolute_difference_in_changes_between_members_as_percent_of_their_mean_size": 13.0}}}, {"quantity": "the permittivity between fields of ±1 MV/cm normal to the film", "methods_and_checks": [{"for": ["Hf", "Sn", "Zr"], "about": "DFT in VASP at 0 K, in small ordered cells, from structures that the learned potential PET-MAD proposed. Each functional has its own relaxations. For such cells it has no check against measurements."}, {"for": ["Ti"], "about": "DFT in VASP at 0 K, in small ordered cells, from structures that the learned potential PET-MAD proposed. Each functional has its own relaxations. Of the checks against measurements that bear on such cells, r²SCAN+rVV10 passed none and missed 1, as the members' records say."}], "members": [{"member": "Hf", "note": "Its own record lists a doubt.", "r²SCAN+rVV10": 27.6, "PBEsol": 30.8, "LDA": 28.6}, {"member": "Sn", "note": "Its own record lists a doubt.", "r²SCAN+rVV10": 16.4, "PBEsol": 17.9, "LDA": 16.6}, {"member": "Ti", "note": "Its own record lists a doubt.", "r²SCAN+rVV10": 37.4, "PBEsol": 36.8, "LDA": 50.6}, {"member": "Zr", "r²SCAN+rVV10": 54.3, "PBEsol": 58.5, "LDA": 48.3}], "agreement": {"margin": 1.4, "all methods": {"on_each_member's_sign": {"agree": 4, "disagree": 0}, "on_each_pair's_order": {"agree": 5, "disagree": 1}}, "PBEsol against r²SCAN+rVV10": {"on_each_member's_sign": {"agree": 4, "disagree": 0}, "on_each_pair's_order": {"agree": 6, "disagree": 0}, "mean_difference": 2.08, "mean_absolute_difference_as_percent_of_the_mean_size": 7.0, "mean_absolute_difference_in_changes_between_members_as_percent_of_their_mean_size": 13.0}, "LDA against r²SCAN+rVV10": {"on_each_member's_sign": {"agree": 4, "disagree": 0}, "on_each_pair's_order": {"agree": 5, "disagree": 1}, "mean_difference": 2.1, "mean_absolute_difference_as_percent_of_the_mean_size": 15.0, "mean_absolute_difference_in_changes_between_members_as_percent_of_their_mean_size": 47.3}}}, {"quantity": "the gap, in eV", "methods_and_checks": ["DFT in VASP at 0 K, in small ordered cells, from structures that the learned potential PET-MAD proposed. Each functional has its own relaxations, but for the hybrids and any G₀W₀, which are on the r²SCAN+rVV10 structures. Of the checks against measurements that bear on such cells, HSE06 passed 1 and missed none, as the members' records say."], "members": [{"member": "Hf", "note": "Its own record lists a doubt.", "r²SCAN+rVV10": 4.67, "PBEsol": 4.04, "LDA": 3.99, "HSE06": 5.77, "dielectric-dependent hybrid": 6.28}, {"member": "Sn", "note": "Its own record lists a doubt.", "r²SCAN+rVV10": 2.99, "PBEsol": 2.23, "LDA": 2.52, "HSE06": 3.99, "dielectric-dependent hybrid": 4.54}, {"member": "Ti", "note": "Its own record lists a doubt.", "r²SCAN+rVV10": 2.67, "PBEsol": 2.29, "LDA": 2.33, "HSE06": 3.83, "dielectric-dependent hybrid": 3.81}, {"member": "Zr", "r²SCAN+rVV10": 4.38, "PBEsol": 3.81, "LDA": 3.82, "HSE06": 5.44, "dielectric-dependent hybrid": 5.87}], "agreement": {"margin": 0.02, "all methods": {"on_each_member's_sign": {"agree": 4, "disagree": 0}, "on_each_pair's_order": {"agree": 5, "disagree": 1}}, "PBEsol against r²SCAN+rVV10": {"on_each_member's_sign": {"agree": 4, "disagree": 0}, "on_each_pair's_order": {"agree": 5, "disagree": 1}, "mean_difference": -0.585, "mean_absolute_difference_as_percent_of_the_mean_size": 15.9, "mean_absolute_difference_in_changes_between_members_as_percent_of_their_mean_size": 16.2}, "LDA against r²SCAN+rVV10": {"on_each_member's_sign": {"agree": 4, "disagree": 0}, "on_each_pair's_order": {"agree": 6, "disagree": 0}, "mean_difference": -0.512, "mean_absolute_difference_as_percent_of_the_mean_size": 13.9, "mean_absolute_difference_in_changes_between_members_as_percent_of_their_mean_size": 15.0}, "HSE06 against r²SCAN+rVV10": {"on_each_member's_sign": {"agree": 4, "disagree": 0}, "on_each_pair's_order": {"agree": 6, "disagree": 0}, "mean_difference": 1.08, "mean_absolute_difference_as_percent_of_the_mean_size": 29.4, "mean_absolute_difference_in_changes_between_members_as_percent_of_their_mean_size": 7.0}, "dielectric-dependent hybrid against r²SCAN+rVV10": {"on_each_member's_sign": {"agree": 4, "disagree": 0}, "on_each_pair's_order": {"agree": 6, "disagree": 0}, "mean_difference": 1.45, "mean_absolute_difference_as_percent_of_the_mean_size": 39.4, "mean_absolute_difference_in_changes_between_members_as_percent_of_their_mean_size": 19.9}}}]}